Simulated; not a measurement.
{"material": "amorphous SiO₂/largely crystalline HfO₂ with an oxide layer of 50% Ba and 50% La", "family": "dipole layers between amorphous silica and largely crystalline hafnia", "design": {"dopant": "Ba", "codopant": "La", "share": 50}, "added_cations_1e14_per_cm2": {"Ba": 3.63, "La": 3.63}, "method": "Learned potentials made this structure. NEP89 quenched the two films, and PET-MAD relaxed them, and then, with every mass set to 25 u, melted the middle of the stack at 5000 K, held it at 3200 K for 4.5 ps, cooled it to 1400 K in 9 ps and then to 100 K, and relaxed it. r²SCAN at 500 eV (PAW, Γ point, dipole correction) then relaxed it for up to 12 steps, towards 0.12 eV/Å. Atoms tagged 0 stayed where the potentials put them, and those tagged 2 moved as one body. The undoped stacks' and crystalline oxides' values were calculated beforehand in the DFT code, with the same PAW files. A threshold shift is the vacuum step of a blank, which is the same stack with a layer of HfO₂, less this stack's.", "check_against_measurements": "This method missed its check: for six elements, differences between mean shifts were 0.32 V off, where 0.25 was allowed and predicting no change gives 0.44. That supports a large change's direction, and not its size. The other quantities are unchecked. No measured shift was compared for Ba.", "limits": "There is no silicon channel, gate metal or fixed charge, and the layer was put at the interface by hand. The potentials have no explicit long-range electrostatics. PET-MAD's energies favour large dipoles more than r²SCAN's do, so it probably exaggerates differences between layers. The slab's free faces can set its gap. The melt's height is fixed by an assumed volume for each oxide, which the added thickness mostly repeats.", "note": "This is one small glass. Its step scatters from glass to glass by 0.6 to 1.2 V, depending on the layer, so only the mean of many is a prediction. A state's shares are as the DFT code divides it among the atoms, and another division would give other shares.", "zero_of_the_shifts": "The blank only adds HfO₂ to HfO₂, which should shift nothing, yet its vacuum step lies 0.26 ± 0.05 V from that of the stack with no layer, for an unknown cause. So the zero of these shifts is unsure by about that much, and those from the blank were mostly more negative than the measured ones.", "threshold_shift_of_all_cells_V": {"mean": -1.017, "standard_error": 0.071, "cells": 128, "mean_from_the_stack_with_no_layer": -0.752}, "r2SCAN": {"vacuum_step_hafnia_less_silica_eV": -0.42, "slab_gap_eV": 3.768, "highest_filled_state_shares": {"Si": 0.01, "O": 0.94, "Hf": 0.03, "Ba": 0.01, "La": 0.01}, "lowest_empty_state_shares": {"Si": 0.24, "O": 0.67, "Hf": 0.01, "Ba": 0.05, "La": 0.02}, "threshold_shift_V": -1.602, "largest_force_left_eV_per_angstrom": 0.028, "dopants": {"Ba": {"effective_coordination_number": 5.13, "oxygen_bond_angstrom": 2.678, "share_of_its_oxygens_on_Si": 0.74, "share_of_its_oxygens_on_Hf": 0.3}, "La": {"effective_coordination_number": 5.44, "oxygen_bond_angstrom": 2.44, "share_of_its_oxygens_on_Si": 0.42, "share_of_its_oxygens_on_Hf": 0.58}}, "Si_O_Si_bridges": 41, "oxygens_on_one_Si": 14, "O_O_bonds": 0}, "structure_from_the_learned_potentials": {"cell_angstrom": [10.5, 10.5, 30.0], "elements": "Si O Si O Si O Si Si O O O Si O Si O O O Si O O O O Si O Si O O O O Si O O O O O O Si Si Si Si Si O O O O O Si O O O O O O O O O Si O O O Si Si O O O Si O Si O O Si Si O O Hf Hf O O Hf O Hf O O O O Hf Hf O Hf O Hf O O Hf O O O O O Hf O Hf O O O O Hf O O O O Hf O O Hf O O Hf Hf O O Hf O Hf Hf O Hf O O O Hf O O O Hf O O O O O O Hf Hf O O O O Ba La O Ba O O Ba La O La O O Ba O La", "tags": "010100001111110111111101100110010010111010000111100000100001010011010010121221122121122112221112211121211111221211112211122212121221221222121222111111111111111111", "positions_angstrom": [[3.743, 9.258, 7.525], [3.073, 4.211, 10.079], [0.996, 9.025, 6.683], [2.055, 5.225, 12.277], [5.669, 6.847, 7.691], [3.729, 0.395, 7.738], [1.188, 6.043, 6.364], [9.689, 3.949, 6.132], [10.405, 10.067, 12.796], [6.016, 4.838, 13.453], [10.079, 5.484, 14.479], [8.67, 1.498, 9.619], [1.878, 6.806, 10.121], [1.931, 5.237, 10.713], [6.398, 7.084, 9.116], [7.99, 7.678, 11.045], [3.502, 1.663, 10.957], [9.628, 6.25, 13.15], [0.534, 4.583, 10.047], [8.524, 1.23, 13.767], [8.219, 7.05, 13.556], [5.256, 2.007, 14.274], [3.985, 4.706, 6.485], [10.448, 2.826, 12.46], [3.011, 4.238, 17.184], [5.349, 4.508, 5.56], [6.988, 3.467, 7.393], [8.981, 2.992, 10.211], [4.994, 8.025, 17.254], [10.188, 5.199, 8.798], [9.614, 4.097, 7.76], [2.579, 7.396, 18.449], [8.946, 6.193, 9.083], [3.477, 3.138, 6.724], [0.073, 7.436, 12.562], [4.702, 2.614, 8.805], [6.46, 4.296, 12.037], [7.326, 7.985, 12.514], [4.15, 2.978, 10.306], [4.295, 1.884, 7.421], [9.228, 3.586, 11.768], [2.595, 9.152, 6.376], [4.532, 5.652, 7.736], [8.241, 4.316, 5.427], [0.747, 9.041, 8.294], [5.372, 3.389, 11.262], [0.867, 8.802, 12.297], [7.722, 9.547, 12.759], [8.848, 0.578, 10.953], [8.18, 1.117, 6.389], [0.695, 7.567, 6.017], [9.844, 1.242, 8.398], [0.072, 10.287, 6.195], [0.232, 5.026, 5.546], [1.167, 9.188, 10.721], [2.716, 5.594, 5.96], [6.854, 4.629, 6.242], [5.634, 1.477, 6.608], [7.288, 1.22, 8.8], [7.751, 3.33, 12.441], [9.772, 1.103, 6.747], [8.862, 0.195, 12.636], [5.046, 8.304, 7.188], [3.22, 8.6, 8.918], [6.982, 5.273, 10.832], [7.616, 6.505, 10.014], [6.85, 6.189, 6.752], [1.72, 8.289, 9.474], [0.929, 5.877, 7.975], [10.278, 2.436, 5.948], [3.61, 7.213, 17.171], [7.044, 1.832, 7.304], [6.363, 2.85, 19.57], [3.091, 3.162, 22.56], [5.296, 1.248, 18.93], [1.842, 6.653, 24.146], [5.946, 4.908, 24.57], [1.241, 2.766, 19.643], [2.924, 9.944, 20.412], [0.696, 4.904, 24.573], [1.843, 3.156, 24.146], [3.955, 1.464, 20.688], [8.34, 3.155, 22.561], [4.981, 6.551, 19.373], [1.534, 10.327, 19.062], [9.754, 8.404, 23.042], [7.092, 3.156, 24.147], [5.364, 1.587, 17.017], [2.941, 3.319, 20.471], [0.698, 8.404, 24.567], [4.505, 8.408, 23.042], [5.62, 10.157, 22.757], [7.187, 5.125, 20.088], [5.746, 4.75, 18.682], [3.176, 3.562, 15.734], [0.698, 1.406, 24.569], [8.34, 6.659, 22.56], [9.053, 1.432, 20.856], [6.73, 4.617, 17.045], [5.744, 8.433, 19.148], [3.139, 4.909, 24.519], [8.319, 6.81, 20.304], [0.368, 6.652, 22.757], [9.477, 9.981, 18.796], [4.357, 8.463, 20.908], [1.812, 8.256, 20.628], [8.352, 10.026, 20.428], [9.647, 8.416, 20.849], [0.37, 3.156, 22.756], [3.089, 10.155, 22.559], [0.265, 8.534, 16.958], [9.755, 4.904, 23.043], [1.753, 1.303, 16.085], [7.077, 8.389, 20.804], [3.936, 1.567, 15.656], [2.863, 7.452, 15.779], [8.39, 1.409, 24.518], [1.841, 10.154, 24.144], [0.471, 8.524, 18.927], [4.248, 10.016, 18.902], [9.991, 6.552, 18.921], [9.755, 1.406, 23.043], [5.947, 1.406, 24.572], [7.091, 6.657, 24.145], [8.19, 3.3, 20.423], [3.14, 8.406, 24.517], [3.215, 6.702, 20.408], [3.139, 1.408, 24.512], [9.57, 4.853, 20.937], [8.386, 4.907, 24.515], [4.505, 4.907, 23.043], [9.285, 3.384, 18.777], [8.39, 8.407, 24.519], [8.339, 10.158, 22.561], [0.294, 4.678, 19.199], [5.619, 3.156, 22.758], [3.09, 6.656, 22.56], [5.948, 8.409, 24.569], [6.752, 10.472, 19.254], [0.366, 10.155, 22.757], [9.484, 2.669, 16.03], [4.507, 1.406, 23.041], [7.093, 10.156, 24.148], [5.619, 6.658, 22.755], [9.389, 5.206, 11.922], [7.451, 7.45, 18.564], [3.76, 10.291, 14.922], [4.868, 10.452, 12.647], [7.21, 2.92, 15.034], [4.275, 4.802, 20.948], [3.896, 6.368, 13.664], [2.241, 8.846, 13.08], [1.426, 4.458, 17.438], [8.567, 6.715, 16.46], [1.691, 9.428, 15.379], [3.81, 3.449, 18.478], [0.058, 1.439, 17.946], [5.757, 7.908, 12.654], [1.875, 5.16, 20.327], [1.15, 1.487, 10.602], [3.973, 5.56, 17.21], [0.627, 3.299, 14.816]]}, "structure_after_r2SCAN": {"cell_angstrom": [10.5, 10.5, 30.0], "elements": "Si O Si O Si O Si Si O O O Si O Si O O O Si O O O O Si O Si O O O O Si O O O O O O Si Si Si Si Si O O O O O Si O O O O O O O O O Si O O O Si Si O O O Si O Si O O Si Si O O Hf Hf O O Hf O Hf O O O O Hf Hf O Hf O Hf O O Hf O O O O O Hf O Hf O O O O Hf O O O O Hf O O Hf O O Hf Hf O O Hf O Hf Hf O Hf O O O Hf O O O Hf O O O O O O Hf Hf O O O O Ba La O Ba O O Ba La O La O O Ba O La", "tags": "010100001111110111111101100110010010111010000111100000100001010011010010121221122121122112221112211121211111221211112211122212121221221222121222111111111111111111", "positions_angstrom": [[3.743, 9.258, 7.525], [3.094, 4.29, 10.047], [0.996, 9.025, 6.683], [2.027, 5.192, 12.285], [5.669, 6.847, 7.691], [3.729, 0.395, 7.738], [1.188, 6.043, 6.364], [9.689, 3.949, 6.132], [10.46, 10.2, 12.782], [6.082, 5.045, 13.387], [10.201, 5.771, 14.402], [8.674, 1.536, 9.609], [1.858, 6.838, 10.142], [1.926, 5.262, 10.714], [6.398, 7.084, 9.116], [8.023, 7.777, 10.956], [3.507, 1.765, 10.984], [9.667, 6.395, 13.042], [0.549, 4.582, 10.033], [8.479, 1.328, 13.723], [8.239, 7.134, 13.443], [5.38, 2.368, 14.018], [3.985, 4.706, 6.485], [10.46, 2.882, 12.386], [3.25, 4.733, 16.94], [5.349, 4.508, 5.56], [6.988, 3.467, 7.393], [8.966, 3.045, 10.166], [5.211, 8.554, 16.982], [10.188, 5.199, 8.798], [9.614, 4.097, 7.76], [2.812, 7.96, 18.198], [8.946, 6.193, 9.083], [3.477, 3.138, 6.724], [0.079, 7.566, 12.389], [4.702, 2.614, 8.805], [6.478, 4.383, 12.019], [7.358, 8.085, 12.422], [4.163, 3.054, 10.3], [4.295, 1.884, 7.421], [9.233, 3.651, 11.722], [2.595, 9.152, 6.376], [4.532, 5.652, 7.736], [8.241, 4.316, 5.427], [0.747, 9.041, 8.294], [5.394, 3.49, 11.218], [0.9, 8.932, 12.255], [7.807, 9.614, 12.726], [8.886, 0.636, 10.938], [8.18, 1.117, 6.389], [0.695, 7.567, 6.017], [9.844, 1.242, 8.398], [0.072, 10.287, 6.195], [0.232, 5.026, 5.546], [1.196, 9.291, 10.677], [2.716, 5.594, 5.96], [6.854, 4.629, 6.242], [5.634, 1.477, 6.608], [7.288, 1.22, 8.8], [7.765, 3.413, 12.396], [9.772, 1.103, 6.747], [8.902, 0.301, 12.627], [5.046, 8.304, 7.188], [3.22, 8.6, 8.918], [7.027, 5.323, 10.805], [7.636, 6.553, 9.999], [6.85, 6.189, 6.752], [1.718, 8.32, 9.485], [0.929, 5.877, 7.975], [10.278, 2.436, 5.948], [3.838, 7.724, 16.93], [7.044, 1.832, 7.304], [6.594, 3.422, 19.328], [3.311, 3.766, 22.274], [5.509, 1.856, 18.655], [2.062, 7.258, 23.86], [6.165, 5.513, 24.284], [1.441, 3.345, 19.43], [3.148, 10.544, 20.116], [0.915, 5.509, 24.287], [2.062, 3.76, 23.86], [4.188, 2.046, 20.422], [8.56, 3.76, 22.274], [5.22, 7.162, 19.142], [1.766, 10.874, 18.735], [9.974, 9.008, 22.756], [7.312, 3.761, 23.861], [5.662, 2.144, 16.718], [3.153, 3.897, 20.21], [0.918, 9.009, 24.28], [4.724, 9.012, 22.756], [5.839, 10.762, 22.471], [7.409, 5.715, 19.849], [5.948, 5.326, 18.483], [3.435, 4.077, 15.483], [0.917, 2.011, 24.283], [8.559, 7.264, 22.274], [9.284, 2.026, 20.56], [6.948, 5.125, 16.871], [5.962, 9.038, 18.864], [3.358, 5.514, 24.232], [8.531, 7.399, 20.037], [0.588, 7.257, 22.471], [9.686, 10.562, 18.524], [4.574, 9.088, 20.613], [2.034, 8.858, 20.36], [8.555, 10.627, 20.149], [9.863, 9.02, 20.568], [0.59, 3.761, 22.47], [3.308, 10.76, 22.272], [0.434, 9.011, 16.729], [9.975, 5.509, 22.757], [1.953, 1.826, 15.767], [7.289, 8.987, 20.529], [4.135, 2.017, 15.43], [3.054, 7.878, 15.552], [8.609, 2.014, 24.232], [2.061, 10.759, 23.857], [0.663, 9.098, 18.696], [4.46, 10.63, 18.585], [10.208, 7.122, 18.678], [9.975, 2.011, 22.756], [6.166, 2.011, 24.286], [7.31, 7.261, 23.859], [8.422, 3.891, 20.144], [3.359, 9.011, 24.231], [3.436, 7.298, 20.132], [3.359, 2.012, 24.225], [9.804, 5.435, 20.661], [8.606, 5.512, 24.229], [4.724, 5.512, 22.757], [9.504, 3.994, 18.488], [8.61, 9.011, 24.232], [8.559, 10.762, 22.275], [0.524, 5.262, 18.935], [5.838, 3.761, 22.472], [3.309, 7.261, 22.274], [6.167, 9.014, 24.283], [6.96, 11.08, 18.985], [0.586, 10.76, 22.47], [9.692, 3.035, 15.763], [4.727, 2.011, 22.755], [7.313, 10.761, 23.861], [5.838, 7.263, 22.469], [9.432, 5.271, 11.89], [7.674, 8.045, 18.304], [3.953, 10.697, 14.794], [5.117, 10.704, 12.594], [7.387, 3.215, 15.028], [4.512, 5.374, 20.644], [3.959, 6.545, 13.564], [2.283, 8.971, 13.009], [1.666, 4.952, 17.184], [8.767, 7.204, 16.257], [1.858, 9.876, 15.202], [4.032, 3.912, 18.212], [0.271, 2.01, 17.72], [5.789, 8.054, 12.528], [2.114, 5.744, 20.048], [1.171, 1.566, 10.554], [4.2, 6.067, 17.029], [0.901, 3.709, 14.55]]}, "run_times": ["melt and quench of 2 cells with the learned potential PET-MAD, 64 runs (162 atoms): 1,986 to 5,332 s each on 4 vCPUs (AMD EPYC, Intel Xeon).", "r²SCAN relaxation, 128 runs (162 atoms): 138 to 1,000 s each on 16 vCPUs (AMD EPYC, Intel Xeon).", "HSE06 single point, 4 runs (162 atoms): 457 to 751 s each on 16 vCPUs (AMD EPYC)."]}